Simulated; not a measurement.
{"formula": "ScVO4", "space_group": "P2_1/c", "property": "phonon spectrum", "method": {"name": "harmonic phonons by finite displacements in r²SCAN", "program": "Our DFT code for the forces and phonopy 4.13 for the interpolation, with our own scripts for the force constants and sums", "known_error": "In our tests of r²SCAN, 11 of 136 crystals with a measured structure had an imaginary mode, and in 7 crystals whose lowest mode was at 20i to 73i cm⁻¹, VASP's lay within 9 cm⁻¹ of it."}, "notes": ["The force constants are from frozen waves at 8 distinct wavevectors, on a superlattice that is at least 9 Å across.", "The LO–TO splitting is from Born charges and ε∞ found by perturbation theory in our DFT code with r²SCAN.", "The zone's boundary is listed only where a wave doubles the cell.", "The dispersion's lines are in the reciprocal axes of the conventional cell, and run from Γ up to the wave that doubles the primitive cell. A point with * is interpolated, which is least sure for the lowest branches, and can make a real mode imaginary. At ζ = 0 the longitudinal modes have their shift for that direction. On a superlattice under 10 Å across, a low mode with * can be off by half or more, as one was in our test of HfVGe.", "A negative frequency is an imaginary one.", "Wavevectors q are in the reciprocal axes of the conventional cell.", "The remaining notes are on the crystal's structure and ground state.", "The gap in r²SCAN is typically 20 to 30% too narrow, by our tests."], "caution": "Some of these results are doubtful; see the notes after them.", "values": {"has_imaginary_modes": true, "most_imaginary_frequency_cm-1": -346, "most_imaginary_at": "Γ", "highest_frequency_cm-1": 813, "optical_frequencies_at_gamma_cm-1": [-346, -329, 126, 135, 139, 164, 177, 216, 230, 232, 272, 302, 304, 372, 382, 398, 417, 421, 425, 427, 445, 475, 483, 500, 518, 527, 531, 577, 580, 587, 637, 734, 807], "frequencies_at_zone_boundary_cm-1": {"q = (1/2, 0, 0)": [-331, -308, 121, 141, 147, 166, 179, 204, 228, 259, 270, 274, 288, 295, 337, 353, 362, 362, 378, 387, 401, 437, 439, 455, 470, 474, 481, 510, 527, 551, 570, 570, 668, 764, 788, 796], "q = (1/2, 1/2, 1/2)": [-323, -323, 84, 84, 134, 134, 145, 145, 204, 204, 265, 265, 269, 269, 320, 320, 345, 345, 348, 348, 430, 430, 431, 431, 501, 501, 508, 508, 555, 555, 602, 602, 646, 646, 784, 784], "q = (0, 1/2, 1/2)": [-313, -313, 114, 114, 189, 189, 228, 228, 243, 243, 258, 258, 308, 308, 335, 335, 342, 342, 360, 360, 417, 417, 462, 462, 474, 474, 498, 498, 538, 538, 569, 569, 700, 700, 772, 772], "q = (1/2, 1/2, 0)": [-53, -53, 143, 143, 183, 183, 208, 208, 228, 228, 263, 263, 296, 296, 320, 320, 335, 335, 374, 374, 399, 399, 420, 420, 480, 480, 503, 503, 540, 540, 582, 582, 666, 666, 793, 793], "q = (0, 0, 1/2)": [-47, -47, 141, 141, 165, 165, 196, 196, 230, 230, 270, 270, 285, 285, 312, 312, 349, 349, 396, 396, 400, 400, 444, 444, 469, 469, 518, 518, 536, 536, 582, 582, 693, 693, 782, 782], "q = (0, 1/2, 0)": [52, 52, 133, 133, 148, 148, 176, 176, 234, 234, 246, 246, 274, 274, 289, 289, 326, 326, 378, 378, 426, 426, 452, 452, 477, 477, 498, 498, 532, 532, 568, 568, 709, 709, 789, 789], "q = (1/2, 0, 1/2)": [58, 58, 147, 147, 152, 152, 194, 194, 243, 243, 265, 265, 274, 274, 321, 321, 342, 342, 383, 383, 418, 418, 440, 440, 451, 451, 512, 512, 547, 547, 558, 558, 721, 721, 789, 789]}, "dispersion_cm-1": {"(ζ, 0, 0)": {"ζ = 0": [-346, -329, 0, 0, 0, 126, 137, 139, 164, 216, 227, 230, 232, 302, 304, 372, 381, 398, 417, 421, 425, 425, 445, 475, 477, 483, 501, 527, 531, 552, 577, 580, 637, 734, 806, 807], "ζ = 1/4*": [-339, -319, 78, 91, 141, 159, 163, 164, 219, 219, 238, 242, 248, 297, 304, 360, 374, 397, 404, 404, 427, 431, 446, 456, 477, 484, 487, 506, 531, 558, 567, 578, 652, 748, 799, 803], "ζ = 1/2": [-331, -308, 121, 141, 147, 166, 179, 204, 228, 259, 270, 274, 288, 295, 337, 353, 362, 362, 378, 387, 401, 437, 439, 455, 470, 474, 481, 510, 527, 551, 570, 570, 668, 764, 788, 796]}, "(0, ζ, 0)": {"ζ = 0": [-346, -117, 0, 0, 0, 128, 135, 139, 177, 179, 222, 232, 272, 302, 304, 366, 382, 395, 415, 421, 421, 425, 427, 445, 475, 500, 516, 518, 527, 571, 577, 587, 637, 734, 751, 807], "ζ = 1/4*": [-276, 54, 85, 112, 119, 137, 152, 165, 181, 216, 228, 236, 272, 276, 291, 359, 359, 375, 376, 407, 419, 422, 444, 456, 480, 490, 498, 519, 528, 553, 558, 577, 673, 726, 770, 802], "ζ = 1/2": [52, 52, 133, 133, 148, 148, 176, 176, 234, 234, 246, 246, 274, 274, 289, 289, 326, 326, 378, 378, 426, 426, 452, 452, 477, 477, 498, 498, 532, 532, 568, 568, 709, 709, 789, 789]}, "(0, 0, ζ)": {"ζ = 0": [-329, -116, 0, 0, 0, 126, 139, 139, 164, 188, 216, 230, 233, 302, 304, 372, 379, 398, 412, 417, 421, 425, 445, 475, 483, 486, 518, 527, 531, 577, 580, 582, 637, 730, 734, 807], "ζ = 1/4*": [-257, 54, 90, 94, 140, 147, 158, 164, 197, 200, 217, 240, 255, 285, 318, 366, 371, 385, 387, 415, 419, 421, 442, 463, 471, 477, 515, 516, 526, 566, 577, 583, 663, 715, 755, 801], "ζ = 1/2": [-47, -47, 141, 141, 165, 165, 196, 196, 230, 230, 270, 270, 285, 285, 312, 312, 349, 349, 396, 396, 400, 400, 444, 444, 469, 469, 518, 518, 536, 536, 582, 582, 693, 693, 782, 782]}}, "density_of_states": {"bin_width_cm-1": 50, "percent_of_modes": [0, 1, 6, 8, 9, 9, 7, 9, 9, 10, 8, 7, 0, 3, 2, 5, 1], "percent_imaginary": 4.9}, "mean_frequency_cm-1": null, "zero_point_energy_meV_per_atom": null, "vibrational_entropy_J_per_K_mol_atoms": null, "isochoric_heat_capacity_J_per_K_mol_atoms": null}, "measured": ["Measured on ScVO4 (I41/a): highest zone-centre phonon 826.1 cm⁻¹ (powder, Raman)."], "structure": {"cell": {"a": 5.491, "b": 4.691, "c": 5.445, "beta": 113.04}, "sites": [["Sc", "2a", 0, 0, 0], ["V", "2d", 0.5, 0, 0.5], ["O", "4e", 0.1785, 0.1695, 0.3805], ["O", "4e", 0.3731, 0.7085, 0.6845]], "relaxed_in": "r²SCAN", "starting_structure": "a calculated one from the Alexandria database"}, "ground_state": {"method": "r²SCAN", "program": "our DFT code", "energy_above_hull_meV_per_atom": 136, "magnetic_order": "none"}, "notes_on_the_results": {"notes": ["There are imaginary modes at 6 of the 8 wavevectors that were calculated. The lowest calculated mode is 346i cm⁻¹ at Γ. It has 61% of its kinetic energy on V and 37% on O, and moves the atoms mostly along c. V moves furthest. So the crystal would distort at 0 K.", "The optical frequencies at Γ are without the shift of the longitudinal modes, which takes none above the highest.", "The sums over the modes don't count as values, since they need every mode to be real. With every imaginary mode, which is 4.9% of all, taken as a real one of the same size, the sums over the zone give a mean frequency of 384 cm⁻¹, a zero-point energy of 71.5 meV per atom, and at 298 K an entropy of 16.6 and a heat capacity of 18.5 J/(K·mol of atoms). The lowest gap in the spectrum runs from 602 to 637 cm⁻¹.", "The remaining notes are on the crystal's structure and ground state.", "The crystal lies 136 meV per atom above another structure of this formula, a measured one (COD 4501809) in space group I4_1/amd."]}, "run_times": {"this_property": ["Our DFT code, r²SCAN single point, 25 runs (12 atoms, 192 k-points): 25 to 44 s each on 4 vCPUs (Intel Xeon), summing to 14 min.", "Our DFT code, r²SCAN single point, 67 runs (24 atoms, 96 k-points): 13 to 33 s each on 16 vCPUs, summing to 24 min.", "Our DFT code, r²SCAN DFPT permittivity and Born charges with their ground state (12 atoms, 180 k-points, further k-points of its own for the field's response): 18 s on 16 vCPUs (Intel Xeon).", "phonopy, phonon spectrum and thermal properties from given force constants (12 atoms): 4 s on 4 vCPUs (AMD EPYC).", "phonopy, phonon density of states from given force constants (12 atoms): 2 s on 4 vCPUs (AMD EPYC).", "phonopy, phonon dispersion from given force constants (12 atoms): 2 s on 4 vCPUs (AMD EPYC).", "Together these used 7.5 vCPU-hours."]}}